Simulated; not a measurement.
{"property": "XPS core-level shifts at a defect", "host": "β-Ga₂O₃", "formula": "Ga2O3", "space_group": "C2/m", "defect": "an interstitial C", "symbol": "C_i(0)", "charge": 0, "series": ["Core-level shifts of C in β-Ga₂O₃", "Core-level shifts of the host's atoms around an interstitial guest in β-Ga₂O₃"], "method": "Every value is calculated by DFT, and not measured, in the plane-wave PAW program VASP 6.6.1. The cell has 170 sites, on a lattice from r²SCAN in our DFT code, with one mean-value k-point, a cutoff of 410 eV, a finer grid for the density than usual and the PAW files C, Ga_d_GW and O. The start is the lowest state of this charge in an earlier search of many sites, shapes and spins, in r²SCAN and HSE06. Its relaxation is in the meta-GGA r²SCAN, as a closed shell. That state's bonds, charges and core levels are used to choose at most three atoms, within 5.5 Å of the defect. On that structure, r²SCAN, the screened hybrid HSE06 and the GGA PBEsol give each one's binding energy as the difference of two total energies (ΔSCF), without and with a whole core hole. Its electron leaves the cell, the valence electrons relax, and the atoms and the other core electrons are held. The hole has no spin, and there is no spin–orbit coupling. Such an energy holds a constant of the PAW file, so only its shift is given, from a reference in the same supercell. Our own code aligns each cell with the perfect one by its far atoms' core levels, and takes out the potential of a charged defect's images, as Kumagai and Oba's point charges (Phys. Rev. B 89, 195205) in the crystal's calculated static permittivity. Bader charges are from critic2, with the smooth valence density summed in the whole density's basins, so they can differ from all-electron ones. The warm-ups start from neutral atoms' density, which in a charged cell draws a harmless warning from VASP's mixer (BRMIX).", "definitions": "A positive shift is to a higher binding energy. It's that between two peaks of one sample, with one Fermi level, in the limit of few defects. A defect that moves the Fermi level also moves all the peaks together, which isn't counted. A charged defect's own potential is counted, with no screening by free carriers or by a nearby defect of the other sign. The initial-state part is from the Kohn–Sham core level in the ground state, and the screening part is the rest, which is negative where the electrons screen the hole better than at the reference. The final state is the one that an SCF with a closed shell reached, and there are no satellites, widths or intensities. Few atoms lie beside a dilute defect, so a shift doesn't show that its peak could be seen. A small v is a vacancy.", "lab_check": "This method missed its lab check, whose mark was a mean miss of 25%. On 36 shifts of a host's atom with one or two known bonds changed, r²SCAN's mean miss was 0.63 eV, or 56% of the measured shifts' mean size (59% in HSE06 and 52% in PBEsol). Of the 34 that were measured at 0.3 eV or more, it gave 33 the right sign and 1 almost no shift, but it gave the smaller shift of Si–H in silicon the wrong sign. All are lines of O, C, Si, Ge or As, so no metal's line was checked, and none was measured at a lone defect in a bulk crystal. They are of the same bond at a surface, at an interface or in a film, where its strain, screening and charge differ. Our shift was too large in 13 of the 14 where our defect was charged (mostly O–H), and too small in 15 of the 22 where it was neutral. On 6 shifts between two forms of a guest, mostly in heavily doped or implanted samples, r²SCAN's mean miss was 2.55 eV (89%), with every sign right. Most of that miss is from two shifts in SiO₂ between forms of opposite charge, which it made about 2.5 times too large.", "known_error": "In our tests in r²SCAN, a cell about twice as large moved 35 shifts at 16 charged defects by a mean 0.02 eV (1.5% of their mean size) and at most 0.08, and 12 shifts at 6 neutral ones by a mean 0.04 eV (6%) and at most 0.15, at a deep defect in silicon. A cutoff of 600 eV with harder PAW files for the light elements moved 20 shifts by a mean 0.01 eV (0.7%). Like atoms' core levels in the perfect cells differ by up to 0.04 eV, and mostly by under 0.01, so a shift of under 0.1 eV means little. Searching 47 defects again, with three times the random moves, found a state that was over 0.1 eV lower at 5 of their 154 stable charges (3%), all in oxides.", "lines": [{"line": "C 1s", "atom": "C1", "which": "the defect's own C", "neighbours_in_r²SCAN": "1 O at 1.26 Å and 2 Ga at 1.94 to 1.97 Å", "Bader_charge_in_r²SCAN_e": 0.23, "against": "the line of C_i(+4) in the same crystal", "note": "With the hole in the reference the lowest empty level lies only 0.03 eV in r²SCAN above the highest filled one, at this k-point, and the far atoms feel only part of the charge that they do of a hole in the perfect crystal (50% in r²SCAN). So some charge may have fallen towards that hole, or another final state may lie close by, and this shift is less sure.", "shift_eV": {"r²SCAN": -6.86, "HSE06": -7.09}, "no_value": {"PBEsol": "Its reference gave no value. With the core hole, the far atoms feel about half of the usual charge or less, by a rough test of ours. So unless a filled defect level is only polarised, the valence band may have given the defect much of an electron, leaving a hole spread over the cell, whose energy this cell can't give."}, "agreement_between_methods": "The two methods agree on the sign. They span 0.23 eV, or 3% of their mean size.", "parts_in_r²SCAN_eV": {"initial_state": -6.2, "screening": -0.66}, "alignment_and_images_included_in_r²SCAN_eV": -1.15, "reference_sites_in_r²SCAN": [{"neighbours": "3 O at 1.29 to 1.30 Å", "Bader_charge_e": 2.3}]}, {"line": "O 1s", "atom": "O2", "which": "the O whose bonds the defect changes most, or one of several such, which is on or near a site of its own, 1.3 Å from the nearest part of the defect", "neighbours_in_r²SCAN": "1 C at 1.26 Å and 1 Ga at 1.92 Å", "Bader_charge_in_r²SCAN_e": -1.25, "against": "the line of O on the same kind of site in the perfect crystal", "shift_eV": {"r²SCAN": 1.59, "HSE06": 1.65, "PBEsol": 1.55}, "shift_from_the_mean_line_of_all_its_sites_eV": {"r²SCAN": 1.36, "HSE06": 1.42, "PBEsol": 1.33}, "agreement_between_methods": "The three methods agree on the sign. They span 0.10 eV, or 6% of their mean size.", "parts_in_r²SCAN_eV": {"initial_state": 1.35, "screening": 0.24}, "alignment_and_images_included_in_r²SCAN_eV": 0.06, "reference_sites_in_r²SCAN": [{"share": 0.33, "neighbours": "4 Ga at 1.87 to 2.08 Å", "Bader_charge_e": -1.31, "shift_from_the_mean_eV": 0.1}, {"share": 0.33, "neighbours": "3 Ga at 1.84 to 1.94 Å", "Bader_charge_e": -1.3, "shift_from_the_mean_eV": 0.12}, {"is_this_atom's": true, "share": 0.33, "neighbours": "3 Ga at 1.84 to 1.94 Å", "Bader_charge_e": -1.3, "shift_from_the_mean_eV": -0.22}]}, {"line": "Ga 2p", "atom": "Ga4", "which": "the Ga whose bonds the defect changes most, or one of several such, which is on or near a site of its own, 2.0 Å from the nearest part of the defect", "neighbours_in_r²SCAN": "1 C at 1.97 Å and 5 O at 1.97 to 2.23 Å", "Bader_charge_in_r²SCAN_e": 1.82, "against": "the line of Ga on the same kind of site in the perfect crystal", "shift_eV": {"r²SCAN": -0.46, "HSE06": -0.43, "PBEsol": -0.46}, "shift_from_the_mean_line_of_all_its_sites_eV": {"r²SCAN": -0.5, "HSE06": -0.48, "PBEsol": -0.53}, "agreement_between_methods": "The three methods agree on the sign. They span 0.03 eV, or 7% of their mean size.", "parts_in_r²SCAN_eV": {"initial_state": -0.18, "screening": -0.28}, "alignment_and_images_included_in_r²SCAN_eV": 0.06, "reference_sites_in_r²SCAN": [{"share": 0.5, "neighbours": "4 O at 1.84 to 1.87 Å", "Bader_charge_e": 1.91, "shift_from_the_mean_eV": 0.04}, {"is_this_atom's": true, "share": 0.5, "neighbours": "6 O at 1.94 to 2.08 Å", "Bader_charge_e": 2.0, "shift_from_the_mean_eV": -0.04}]}], "structure_in_r²SCAN": {"shape": "One C lies 0.52 Å from a 3-fold site of O, with 1 O at 1.26 Å and 2 Ga at 1.94 to 1.97 Å. Of the host's other atoms, these have drawn apart: Ga–O from 1.83 to 2.48 Å and Ga–O from 1.94 to 2.83 Å. The site of O that holds C and O is of kind 3 of 3, which has 3 Ga at 1.84 to 1.94 Å in the perfect crystal.", "largest_force_eV_per_Å": 0.02, "triplet_above_the_closed_shell_at_this_structure_and_k_point_eV": 0.97, "nearest_and_most_shifted_atoms": {"columns": "atom, x, y and z (Å from the defect's middle), Bader charge (e), and initial-state shift (eV; C 1s, Ga 2p and O 1s) from its own site in the perfect crystal, or for one of the defect's own atoms from its reference", "rows": ["C1 0.000 0.000 0.000 +0.23 -6.20", "O2 0.410 -1.169 0.236 -1.25 +1.35", "Ga3 -0.599 -0.240 -1.826 +1.74 -0.03", "Ga4 -0.369 1.253 1.481 +1.82 -0.18", "Ga5 -0.376 -2.113 1.712 +2.00 +0.13", "O6 2.371 1.086 -0.900 -1.29 +0.18", "O7 -0.020 2.780 0.284 -1.30 -0.15", "O8 -2.303 1.155 1.128 -1.30 -0.01", "O9 -1.594 1.295 -1.972 -1.29 -0.12", "O10 1.562 1.124 2.194 -1.31 -0.06", "O11 -0.500 -0.477 2.876 -1.31 +0.09", "O12 -1.467 -1.876 -1.797 -1.29 +0.03", "O13 0.892 -0.408 -2.897 -1.30 +0.08", "Ga14 -0.502 2.695 -1.477 +1.91 +0.01", "O15 -2.223 -1.918 1.143 -1.30 +0.16", "Ga16 2.886 1.122 0.875 +1.90 +0.05", "O17 -0.051 -3.563 0.404 -1.29 -0.19", "O18 -0.529 2.642 2.870 -1.31 +0.17", "O19 -0.527 -3.533 2.990 -1.31 +0.16"]}, "references": {"C_i(+4)": "One C lies between the sites, with 3 O at 1.29 to 1.30 Å. Of the host's other atoms, these have drawn apart: Ga–O from 1.94 to 2.81 Å and Ga–O from 1.94 to 2.80 Å."}, "primitive_cell_Å": ["0.0000 3.0398 0.0000", "-1.3888 0.0000 5.6410", "6.1283 -1.5199 0.0022"], "supercell_matrix": [[-2, -2, -1], [-4, 1, 0], [1, -1, -2]], "nearest_image_Å": 12.6}, "run_times": ["r²SCAN relaxation in VASP, with core levels and a triplet's single point, 2 runs (171 atoms): 1,456 to 2,735 s each on 16 vCPUs (AMD EPYC).", "r²SCAN relaxation of the perfect cell in VASP, with core levels (170 atoms): 1,010 s on 16 vCPUs (AMD EPYC).", "r²SCAN single point in VASP, and its Bader charges in critic2, 3 runs (170 to 171 atoms): 614 to 854 s each on 16 vCPUs (AMD EPYC, Intel Xeon).", "r²SCAN single points without a core hole and with each, in VASP, from a semilocal warm-up, 4 runs (170 to 171 atoms): 1,488 to 2,211 s each on 16 vCPUs (AMD EPYC).", "HSE06 single point without a core hole, in VASP, from a semilocal warm-up, 3 runs (170 to 171 atoms): 1,818 to 3,274 s each on 16 vCPUs (AMD EPYC, Intel Xeon).", "HSE06 single point with a core hole, in VASP, from a semilocal warm-up, 9 runs (170 to 171 atoms): 2,048 to 4,410 s each on 16 vCPUs (AMD EPYC, Intel Xeon).", "PBEsol single points without a core hole and with each, in VASP, from a semilocal warm-up, 4 runs (170 to 171 atoms): 679 to 1,274 s each on 16 vCPUs (AMD EPYC, Intel Xeon).", "PBEsol single point without a core hole, in VASP, from a semilocal warm-up (170 atoms): 371 s on 16 vCPUs (AMD EPYC)."]}